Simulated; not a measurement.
{"formula": "VPt6Au", "space_group": "P4/mmm", "property": "magnetic moments under pressure", "method": {"name": "r²SCAN, from cells of slightly less and more volume with the shape and atoms relaxed, at 0 K", "program": "dft", "known_error": "In our tests of r²SCAN on three strongly magnetic metals, the net moment's fall with pressure was within 12% of the measured one in two of them, but three times too small in YFe₂, and in 29 crystals whose d ln m/d ln V was 1 or more, another meta-GGA found no magnetic order in half, and typically differed by a factor of two in the rest."}, "notes": ["The values leave out spin–orbit coupling.", "The remaining notes are on the crystal's structure and ground state.", "r²SCAN can give a metal moments that are too large, or that the real one lacks, and can choose the wrong order."], "caution": "The crystal's structure or ground state is in some doubt; see the notes after the results.", "values": {"log_moment_slope_with_log_volume": 3.18, "hydrostatic_bulk_modulus_GPa": 244}, "structure": {"cell": {"a": 3.918, "c": 7.937}, "sites": [["V", "1a", 0, 0, 0], ["Pt", "1c", 0.5, 0.5, 0], ["Pt", "1d", 0.5, 0.5, 0.5], ["Pt", "4i", 0, 0.5, 0.2362], ["Au", "1b", 0, 0, 0.5]], "relaxed_in": "r²SCAN", "starting_structure": "a calculated one from the Alexandria database"}, "ground_state": {"method": "r²SCAN", "program": "dft", "energy_above_hull_meV_per_atom": 17, "magnetic_order": "antiferromagnetic", "kind_of_order_is_decided_in_this_method": false}, "notes_on_the_results": {"notes": ["With 2% less and more volume (steps of 0.02 in ln V), and the shape and atoms relaxed, in the same magnetic order, the pressure changes by +5.15 and −4.60 GPa, which is a bulk modulus of 244 GPa. Each 1% of volume changes a by 0.32% and c by 0.36%.", "The integral of the spin density's size, which is 0.19 μB per atom, changes by −6.51% when squeezed and by +6.19% when stretched, so d ln m/d ln V is 3.18.", "The remaining notes are on the crystal's structure and ground state.", "The magnetic order is undecided, since the lowest states are too close to rank with confidence."]}, "run_times": {"this_property": ["r²SCAN relaxation in a fixed cell, 5 runs (16 atoms, 392 k-points, spin-polarised): from 22 s (1 step) to 47 s (3 steps) on 16 vCPUs, summing to 3.0 min."]}}